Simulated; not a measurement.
{"formula": "FrLuF4", "space_group": "C2/c", "property": "band gap", "method": {"name": "HSE06, without phonons or spin–orbit coupling, but for the values that name the coupling", "program": "dft"}, "notes": ["The change that spin–orbit coupling makes to the gap is from HSE06 made self-consistent with it.", "Coordinates of k are in the reciprocal axes of the conventional cell.", "The remaining notes are on the crystal's structure and ground state.", "Nearly all the compounds of Fr from which the hull is built are copies of like elements' compounds, so a missing competing phase is likelier than usual.", "r²SCAN puts Lu's filled 4f levels above fluorine's 2p band, so a fluoride's gap can be too narrow in r²SCAN. In our tests two Lu fluorides' gaps lay 1.2 to 1.3 eV under those with Y in place of Lu, against 0.2 to 0.3 in HSE06."], "structure": {"cell": {"a": 8.771, "b": 12.803, "c": 5.651, "beta": 123.09}, "sites": [["Fr", "4e", 0, 0.1414, 0.25], ["Lu", "4e", 0, 0.5833, 0.25], ["F", "8f", 0.1502, 0.307, 0.6996], ["F", "8f", 0.1643, 0.4636, 0.1865]], "relaxed_in": "r²SCAN", "starting_structure": "a guess, made by putting other elements into another crystal's structure, with its cell estimated from like compounds, by learned potentials and a fit to DFT's volumes"}, "values": {"band_gap_eV": 7.61, "gap_type": "indirect, but nearly direct", "valence_top_at": "zone-boundary point k = (0, 1, 0)", "conduction_bottom_at": "Γ", "least_direct_gap_eV": 7.63, "least_direct_gap_at": "Γ", "band_gap_with_spin_orbit_eV": 7.33, "gap_type_with_spin_orbit": "indirect", "least_direct_gap_with_spin_orbit_eV": 7.39}, "ground_state": {"method": "r²SCAN", "program": "dft", "energy_above_hull_meV_per_atom": 72, "band_gap_eV": 6.02, "band_gap_with_spin_orbit_eV": 5.46, "magnetic_order": "none"}, "notes_on_the_results": {"on_the_method": {"known_error": "In our tests on 19 halides to which it gave over 6 eV, HSE06 was 2 eV narrower than the measured gap on average."}}, "run_times": {"this_property": ["HSE06 single point with band energies, 2 runs (12 atoms): 11 s (16 k-points, bands at 1 k-point) and 35 s (24 k-points, bands at 2 k-points) on 16 vCPUs (Intel Xeon).", "HSE06+SOC single point with band energies (12 atoms, 16 k-points, bands at 1 k-point): 6.8 min on 32 vCPUs (Intel Xeon).", "Together these used 3.8 vCPU-hours."]}}